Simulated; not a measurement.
{"formula": "Sc5Sn", "space_group": "Cmmm", "property": "Bader charges", "method": {"name": "r²SCAN, with Bader's analysis of the density", "program": "our DFT code", "known_error": "In our tests on over 100 crystals, our DFT code's and VASP's mean charges of an element differed by 0.01 e in the median, and by about 0.3 e at most, in perchlorates, where our DFT code's match a calculation with all the electrons."}, "notes": ["A Bader charge is not an oxidation state: in a salt it's usually smaller, and in an alloy it also counts how the atoms share the space.", "Our own script averages the atoms' charges, and gives any maximum of the density on a bond between two like atoms of a non-metal or metalloid to those atoms.", "Electrons between the atoms, as in an electride, count as an atom's unless the density has a maximum there.", "The values leave out spin–orbit coupling.", "The remaining notes are on the crystal's structure and ground state.", "r²SCAN can give a metal moments that are too large, or that the real one lacks, and can choose the wrong order."], "caution": "Some of these results are doubtful; see the notes after them.", "structure": {"cell": {"a": 4.477, "b": 14.162, "c": 4.481}, "sites": [["Sc", "2a", 0, 0, 0], ["Sc", "4i", 0, 0.3328, 0], ["Sc", "4j", 0, 0.1602, 0.5], ["Sn", "2c", 0.5, 0, 0.5]], "relaxed_in": "r²SCAN", "starting_structure": "a calculated one from the Alexandria database"}, "values": {"mean_charges_e": {"Sc": null, "Sn": -2.4}, "mean_basin_volumes_Å3": {"Sc": 19.2, "Sn": 40.9}, "electrons_outside_the_atoms_per_formula_unit": null}, "ground_state": {"method": "r²SCAN", "program": "our DFT code", "energy_above_hull_meV_per_atom": 39, "magnetic_order": "ferromagnetic", "kind_of_order_is_decided_in_this_method": false}, "notes_on_the_results": {"notes": ["The density has maxima away from the nuclei, whose 0.65 electrons per formula unit belong to no atom.", "Some are so faint that a small change of the density could remove them. Sc has +0.61 e with them and about +0.48 without, so its charge is not settled.", "The basins leave out 4% of the cell, where the density is under 0.001 electrons per bohr³ or belongs to no atom.", "The remaining notes are on the crystal's structure and ground state.", "The magnetic order is undecided, since the lowest states are too close to rank with confidence."]}, "run_times": {"this_property": ["Our DFT code, r²SCAN single point with Bader charges (6 atoms, 648 k-points, spin-polarised): 74 s on 4 vCPUs (AMD EPYC)."]}}